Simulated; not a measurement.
{"formula": "Y2AlB2", "space_group": "Cmmm", "property": "Bader charges", "method": {"name": "r²SCAN, with Bader's analysis of the density", "program": "our DFT code", "known_error": "In our tests on over 100 crystals, our DFT code's and VASP's mean charges of an element differed by 0.01 e in the median, and by about 0.3 e at most, in perchlorates, where our DFT code's match a calculation with all the electrons."}, "notes": ["A Bader charge is not an oxidation state: in a salt it's usually smaller, and in an alloy it also counts how the atoms share the space.", "Our own script averages the atoms' charges, and gives any maximum of the density on a bond between two like atoms of a non-metal or metalloid to those atoms.", "Electrons between the atoms, as in an electride, count as an atom's unless the density has a maximum there."], "structure": {"cell": {"a": 3.311, "b": 12.839, "c": 3.878}, "sites": [["Y", "4i", 0, 0.1369, 0], ["Al", "2c", 0.5, 0, 0.5], ["B", "4j", 0, 0.2793, 0.5]], "relaxed_in": "r²SCAN", "starting_structure": "a calculated one from the Open Quantum Materials Database"}, "values": {"mean_charges_e": {"Y": 1.52, "Al": -0.77, "B": -1.14}, "mean_basin_volumes_Å3": {"Y": 15.1, "Al": 24.2, "B": 14.0}}, "ground_state": {"method": "r²SCAN", "program": "our DFT code", "energy_above_hull_meV_per_atom": 71, "magnetic_order": "none"}, "run_times": {"this_property": ["Our DFT code, r²SCAN single point with Bader charges (5 atoms, 1,080 k-points): 10 s on 4 vCPUs (AMD EPYC)."]}}